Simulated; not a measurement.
{"formula": "C9H7BrCuN3O2", "space_group": "P-1", "property": "band gap", "method": {"name": "HSE06, without phonons or spin–orbit coupling, but for the values that name the coupling", "program": "dft", "known_error": "In our tests on 80 compounds of Cu or Ag, HSE06 missed the measured gap by 0.35 eV on average, and was usually too narrow."}, "notes": ["Coordinates of k are in the reciprocal axes of the conventional cell.", "The remaining notes are on the crystal's structure and ground state.", "r²SCAN binds monovalent Cu in halides too weakly against divalent Cu and the metal, by 0.3 to 0.5 eV for each Cu atom in our tests against measurement. So it makes the real CuCl, CuBr and CuI unstable, and halides with less Cu too stable."], "caution": "The crystal's structure or ground state is in some doubt; see the notes after the results.", "structure": {"cell": {"a": 3.817, "b": 6.545, "c": 18.877, "alpha": 93.52, "beta": 91.83, "gamma": 96.35}, "sites": [["Cu", "2i", 0.1232, 0.198, 0.0222], ["C", "2i", -0.0036, 0.9107, 0.8284], ["C", "2i", 0.1529, 0.6196, 0.8501], ["C", "2i", 0.2036, 0.8342, 0.4307], ["C", "2i", 0.474, 0.3469, 0.746], ["C", "2i", 0.3789, 0.5392, 0.7302], ["C", "2i", 0.442, 0.5116, 0.3894], ["C", "2i", 0.3482, 0.7053, 0.3745], ["C", "2i", 0.6106, 0.2255, 0.6935], ["C", "2i", 0.4215, 0.6113, 0.6627], ["O", "2i", 0.1733, 0.78, 0.492], ["O", "2i", 0.1117, 0.0097, 0.4103], ["N", "2i", -0.0023, 0.2254, 0.1198], ["N", "2i", 0.1303, 0.8487, 0.7688], ["N", "2i", 0.2309, 0.6619, 0.783], ["H", "2i", 0.1113, 0.9444, 0.1639], ["H", "2i", 0.2106, 0.4835, 0.8757], ["H", "2i", 0.0076, 0.0892, 0.4509], ["H", "2i", 0.4416, 0.2914, 0.7986], ["H", "2i", 0.4072, 0.4571, 0.442], ["H", "2i", 0.6843, 0.0757, 0.7049], ["H", "2i", 0.345, 0.7605, 0.6516], ["Br", "2i", 0.4027, 0.7583, 0.053]], "relaxed_in": "r²SCAN+rVV10", "starting_structure": "a measured one from the Crystallography Open Database"}, "values": {"band_gap_eV": 2.28, "gap_type": "direct", "valence_top_at": "zone-boundary point k = (0, 0.5, −0.5)", "conduction_bottom_at": "zone-boundary point k = (0, 0.5, −0.5)", "least_direct_gap_eV": 2.28, "band_gap_with_spin_orbit_eV": 2.27}, "ground_state": {"method": "r²SCAN+rVV10", "program": "dft", "energy_above_hull_meV_per_atom": 228, "band_gap_eV": 1.18, "magnetic_order": "none"}, "notes_on_the_results": {"notes": ["The valence bands are as high at a point near k = (0.02, 0.4, −0.54), to within 0.01 eV.", "The gap with spin–orbit coupling is HSE06's, less the 0.01 eV that the coupling takes from the gap in r²SCAN on this structure.", "The remaining notes are on the crystal's structure and ground state.", "The crystal's relaxation moved far from the starting structure.", "Its volume ends 10% smaller and its cell's b ends 13% shorter than in the measured structure from which it began. The calculation leaves out thermal and zero-point expansion."]}, "run_times": {"this_property": ["HSE06 single point with band energies (46 atoms, 36 k-points, bands at 8 k-points): 84 s on 32 vCPUs (AMD EPYC).", "r²SCAN single point, 2 runs (46 atoms): 8 s (24 k-points) and 28 s (90 k-points) on 16 vCPUs (AMD EPYC).", "r²SCAN single point with band energies, 3 runs (46 atoms, 24 k-points): from 10 s (bands at 31 k-points) to 24 s (bands at 98 k-points) on 16 vCPUs (AMD EPYC), summing to 52 s.", "r²SCAN+SOC single point with band energies (46 atoms, 24 k-points, with a search for the band edges over many further k-points): 34 s on 16 vCPUs (AMD EPYC).", "Together these used 77 vCPU-minutes.", "Of these, the runs added for a study of the band edges with spin–orbit coupling (methods run: r²SCAN, r²SCAN+SOC) used 33 vCPU-minutes.", "A calculation may also rest on runs that weren't added for it."]}}